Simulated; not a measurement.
{"formula": "Nd2AuP3", "space_group": "Pnma", "property": "electric field gradients and quadrupole couplings", "method": {"name": "r²SCAN", "program": "our DFT code", "known_error": "These runs use's own PAW data, which differ from the ground state's."}, "notes": ["The gradients are for atoms at rest. Vzz is the tensor's principal value of largest size. A coupling is the size of eQVzz/h, for the isotope's tabulated quadrupole moment Q (Stone, IAEA, INDC(NDS)-0833, 2021). A site's number counts its element's sites in the structure's order.", "Spin–orbit coupling is left out, which can move the gradients at and beside Au. In our tests it moved some heavy elements' by next to nothing, and Bi's in Bi₂Se₃ by over half.", "In our tests on five metals of lanthanides with 4f in the core, each relaxed in both codes, our DFT code's and VASP's gradients at atoms other than the lanthanide and Pt differed by up to a quarter, and small ones and their asymmetries by more.", "Any hyperfine field from the 4f moments of Nd is left out.", "The remaining notes are on the crystal's structure and ground state.", "A measured crystal that otherwise matches it is reported with a distortion to a lower symmetry, which the calculated one lacks.", "Nd is calculated as trivalent, with its 4f electrons held in the core, so their moment and levels are left out. Its PAW file is pslibrary's, regenerated with an added f projector that was set by agreement with VASP.", "The ground state's values with spin–orbit coupling are our DFT code's without it, plus the changes that VASP finds in r²SCAN, since our DFT code can't add it with our PAW files that hold 4f electrons in the core."], "caution": "Some of these results are doubtful; see the notes after them.", "structure": {"cell": {"a": 7.736, "b": 4.186, "c": 16.295}, "sites": [["Nd", "4c", 0.0938, 0.25, 0.2049], ["Nd", "4c", 0.234, 0.25, 0.4787], ["Au", "4c", 0.4988, 0.25, 0.8544], ["P", "4c", 0.0365, 0.25, 0.9052], ["P", "4c", 0.2024, 0.25, 0.7963], ["P", "4c", 0.3846, 0.25, 0.0903]], "relaxed_in": "r²SCAN", "starting_structure": "a measured one from the Crystallography Open Database"}, "values": {"sites": {"Nd1": {"Vzz_1e21_V_per_m2": null}, "Nd2": {"Vzz_1e21_V_per_m2": null}, "Au": {"Vzz_1e21_V_per_m2": 33.9, "asymmetry": 0.32, "Vzz_axis": "at 86° to its shortest bond (to P)", "isotope": "197Au", "quadrupole_coupling_size_MHz": 449, "highest_NQR_line_MHz": 228}, "P1": {"Vzz_1e21_V_per_m2": 9.97, "asymmetry": 0.05}, "P2": {"Vzz_1e21_V_per_m2": -7.78, "asymmetry": 0.35}, "P3": {"Vzz_1e21_V_per_m2": -5.49, "asymmetry": 0.41}}}, "ground_state": {"method": "r²SCAN", "program": "our DFT code", "energy_above_hull_meV_per_atom": 54, "magnetic_order_without_4f_moments": "none"}, "notes_on_the_results": {"notes": ["In 10²¹ V/m², Vzz comes out as −2.1 (asymmetry 0.17) at Nd1 and +9.44 (asymmetry 0.12) at Nd2. That isn't given as a value, since the 4f electrons are frozen as a round shell, which leaves out their own gradient.", "By Löwdin's projections in our DFT code, Au's d orbitals hold 9.59 electrons, and dxy + dx²−y² − (dxz + dyz)/2 − dz² is −0.07, with z along the axis of Vzz. These counts move charge from anions to cations, so they compare only between sites with like neighbours, and to about 0.03 electron. A positive imbalance makes Vzz more positive, but uneven p orbitals, which aren't counted, often outweigh it.", "The gradient at Au is less sure than the known error says. Those of linear gold(I) were 11 to 38% too small, and those of square-planar gold(III) up to 1.9 mm/s off, most of all where the measured one is near zero.", "At P1, P2 and P3, a coarser mesh of k-points may change the gradient by up to a quarter, or by 0.04 × 10²¹ V/m² where it is small.", "The remaining notes are on the crystal's structure and ground state.", "The crystal's relaxation began in space group P2_1/c with 24 atoms in the primitive cell, and ended within 0.03 Å of the higher symmetry of space group Pnma."]}, "run_times": {"this_property": ["Our DFT code, r²SCAN single point with electric field gradients (24 atoms, 360 k-points): 7.8 min on 4 vCPUs (Intel Xeon).", "Our DFT code, r²SCAN single point with electric field gradients on a coarser k-mesh as a check (24 atoms, 180 k-points): 44 s on 4 vCPUs (Intel Xeon).", "Our DFT code, r²SCAN single point (24 atoms, 180 k-points): 22 s on 16 vCPUs (AMD EPYC).", "Together these used 40 vCPU-minutes."]}}